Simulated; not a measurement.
{"formula": "LiCr3O8", "space_group": "C2/m", "property": "magnetic ground state among collinear orders", "method": {"name": "r²SCAN+U (U = 1 eV on Cr)", "program": "dft", "known_error": "On oxides and halides with a U in our tests, it told rightly whether a magnet has a net moment or is an antiferromagnet in 158 of 184, missed measured ordered moments by 0.3 μB on average, and gave an order to 10 of 11 that really have none. Its competing phases and elements may have used any of our builds. Put on one zero, their energies agreed within 0.13 meV per atom in nine of ten, but about one magnetic run in fifty ended in another state."}, "notes": ["The moments are spins alone, and a site's is that within a sphere whose radius is about 0.4 of its atom's shortest bond.", "A label such as Cr1 counts that element's sites, in the structure's order.", "In our tests on oxides, the gap in r²SCAN with a U missed measured ones by 0.5 eV on average, and was about as often too wide as too narrow."], "caution": "Some of these results are doubtful; see the notes after them.", "structure": {"cell": {"a": 8.289, "b": 5.452, "c": 6.216, "beta": 91.16}, "sites": [["Li", "2a", 0, 0, 0], ["Cr", "2c", 0, 0, 0.5], ["Cr", "4i", 0.3567, 0, 0.2573], ["O", "4i", 0.2319, 0, 0.4574], ["O", "4i", 0.2575, 0, 0.0375], ["O", "8j", 0.0274, 0.2461, 0.7302]], "relaxed_in": "r²SCAN+U (U = 1 eV on Cr)", "starting_structure": "a calculated one from the Alexandria database"}, "values": {"magnetic_order": "antiferromagnetic", "kind_of_order_is_decided_in_this_method": true, "net_moment_μB_per_formula_unit": 0.0, "site_moments_μB": {"Cr1": [2.33, -2.33], "Cr2": [0.05, -0.05], "O1": [0.03, -0.03]}, "list_of_orders": [{"order": "the ground state's order (spins opposed in half of the Cr1–Cr1 pairs at 4.96 Å and all at 6.22 Å)", "energy_meV_per_magnetic_atom": -3.3}, {"order": "spins opposed in half of the Cr1–Cr1 pairs at 4.96 Å and none at 6.22 Å", "energy_meV_per_magnetic_atom": -3.2}, {"order": "parallel spins", "energy_meV_per_magnetic_atom": 0}, {"order": "spins opposed in none of the Cr1–Cr1 pairs at 4.96 Å and all at 6.22 Å", "energy_meV_per_magnetic_atom": 0.1}, {"order": "spins opposed in all of the Cr1–Cr1 pairs at 4.96 Å and all at 6.22 Å", "energy_meV_per_magnetic_atom": 9.6}]}, "ground_state": {"method": "r²SCAN+U", "program": "dft", "energy_above_hull_meV_per_atom": 0}, "notes_on_the_results": {"notes": ["By their coarse meshes of k-points, the list's energies can be several meV off.", "Spins are opposed in half of the Cr1–Cr1 pairs at 4.96 Å and in all at 5.45 Å. The spins form alternating (1 1 −1) layers, 3.7 Å apart.", "This is the lowest state found from seven collinear starts. The list's distances and energies, per magnetic atom, are from rougher runs with fewer k-points, on the structure relaxed from parallel spins. With the full k-points, and relaxed only where that promised a gain, this state lies 3.2 meV per magnetic atom below parallel spins. Relaxing this order promised next to no gain, so its structure is the one to which the parallel start relaxed. The list leaves out further states, from +9.7 up. The atoms that count as magnetic here are 1/3 of the Cr."]}}